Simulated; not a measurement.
{"formula": "CaHfTiIr2", "space_group": "I-4m2", "property": "optical response and colour of a metal", "method": {"name": "r²SCAN", "program": "dft", "known_error": "In our tests on 21 metals, its reflectance near 633 nm missed the measured one by 4 percentage points in the median, but by 19 to 28 in copper, TiN and AuAl₂, and in an earlier test by 38 in VN."}, "notes": ["The spectrum is that of independent particles, without local fields or spin–orbit coupling. The free electrons' damping isn't calculated, but taken as 0.1 eV. The transitions between bands are smeared by 0.1 eV, and their lifetimes, which would smooth peaks and dips, are left out.", "A reflectance is a flat surface's at normal incidence, and the colour is that of its mirror reflection in daylight. They and ε are means over polarisations. The film is free-standing and has that mean ε, and the sunlight is AM1.5G. The sphere is far smaller than the wavelength, and a value for a range is a mean over photon energy.", "The lowest plasmon is taken as the first energy at which ε₁ rises through zero with an ε₂ under 2, or under 5 if that zero is sharp. The strongest peak of energy loss can lie far higher. Over 8 eV ε₁ often grazes zero, so the plasmon can be many eV wide, and another zero could have counted. Its energy hasn't been tested against measurement."], "structure": {"cell": {"a": 4.332, "c": 11.029}, "sites": [["Ca", "2a", 0, 0, 0], ["Hf", "2c", 0, 0.5, 0.25], ["Ti", "2d", 0, 0.5, 0.75], ["Ir", "4e", 0, 0, 0.3826]], "relaxed_in": "r²SCAN", "starting_structure": "a calculated one from the Alexandria database"}, "values": {"unscreened_plasma_energy_of_free_electrons_eV": 3.41, "least_unscreened_plasma_energy_over_polarisations_eV": 3.12, "polarisation_of_plasmon_and_onset": "along c", "lowest_plasmon_eV": 11.03, "interband_onset_eV": null, "reflectance_percent": {"450 nm": 44, "550 nm": 43, "633 nm": 46, "650 nm": 47}, "permittivity_at_633_nm": {"ε1": 3.6, "ε2": 16}, "interband_ε2": {"0.5 eV": 47, "0.75 eV": 28, "1 eV": 19, "1.25 eV": 15, "1.5 eV": 15, "2 eV": 15, "3 eV": 11, "5 eV": 10}, "colour_CIELAB": {"L*": 72, "a*": 2, "b*": 1, "C*": 2}, "sunlight_absorbed_by_an_opaque_piece_percent": 51, "daylight_through_a_10_nm_film_percent": 31, "width_of_hyperbolic_range_eV": 0.0, "absorption_of_a_small_sphere_in_water_um2_per_um3": {"400 to 700 nm": 14, "700 to 1350 nm": 7.2}, "mean_interband_ε2_from_800_to_2500_nm": 22}, "ground_state": {"method": "r²SCAN", "program": "dft", "energy_above_hull_meV_per_atom": 30, "magnetic_order": "none"}, "notes_on_the_results": {"notes": ["The free electrons' plasma energy is 3.41 eV (3.1 across c and 3.9 along c). The plasmon is given for light polarised along c, where the crystal conducts best. That polarisation's ε₁ first rises through zero at 1.35 eV, but with an ε₂ of 14 that is too damped to count as a plasmon. The lowest zero that is sharp, or has little loss, is the plasmon at 11.03 eV.", "For light polarised along c, the ε₂ of the transitions between bands is already over 1 at 0.3 eV, the lowest energy that is looked at, so no onset is given. A clear window, in which it stays under 1 just above the plasmon, is looked for only where the plasmon lies under 5 eV.", "At 633 nm, depending on the polarisation, it reflects 44% across c and 51% along c, a contrast of 7 points.", "The absorption of a small sphere of it in water has no strong, clear peak between 0.5 and 5 eV, but rises to 46 μm² per μm³ by 5 eV. The sphere's plasmon needs ε₁ near −3.5 and a small ε₂.", "From 4.45 eV to 5.25 eV, ε₁ is negative for one polarisation and positive for another, and that is the widest of several such stretches. But to count as hyperbolic it has to be larger in size than ε₂ in both, and no such range is 0.05 eV wide. Within that stretch it comes nearest at 5.04 eV, where ε is 2.3 + 12i across c and −3.7 + 8.4i along c."]}, "run_times": {"this_property": ["r²SCAN single point with independent-particle optics (5 atoms, 576 k-points, 98 bands, k·p interpolation between the k-points): 73 s on 4 vCPUs (AMD EPYC)."]}}